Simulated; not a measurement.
{"reaction": "[Cu(NO₃)₂(H₂O)₄] + e⁻ ⇌ [Cu(NO₃)₂(H₂O)₂]⁻ + 2 H₂O", "what": "Reduction of Cu(II) with 2 × nitrate, at a net charge of 0, to Cu(I), with no proton", "ligand": {"name": "nitrate", "as_a_neutral_molecule": "HNO₃", "SMILES_without_its_movable_protons,_and_with_its_donors_numbered": "[O-:1][N+]([O-:2])=[O:3]"}, "about": "An equilibrium in water at 25 °C and infinite dilution, of the sort that decides what wet etches, cleans and polishes dissolve and keep in solution. A complex here has one central atom, and is given in its lowest form found, with whatever number of bound waters that has. Ions and ligands are crossed to fill series, so many of these species would really precipitate, polymerise or react further, or form too slowly to be seen, and none of that is considered.", "series": ["Reduction of M(II) with 2 × nitrate, at a net charge of 0, to M(I), with no proton", "Reduction of Cu(II) with 2 × L, at a net charge of 0, to Cu(I), with no proton", "Reduction of Cu(II) with n × nitrate, at a net charge of +2 − n, to Cu(I), with no proton", "Reduction of Cu(II) with 2 × nitrate, at a net charge of q, to Cu(I), with no proton"], "method": {"solvent": "There are two models of the water, both inside a continuum. The fuller one gives each solute 12 explicit outer waters, beyond any that are bound to its centre. The other has no outer waters. The continuum has no hydrogen bonds, and hydrates small or highly charged ions too weakly, so without outer waters a reaction that neutralises charge is often too favourable by many powers of ten.", "structures": "The learned potential OrbMol-v2, with a cheap continuum and corrections from DFT, searched the number of bound waters, the donors, the protons' places, the shape and the conformation. The lowest forms were then relaxed in B3LYP-D4 by PySCF, in C-PCM water with SMD's radii, with def2-SVP on H to F, def2-TZVP on heavier atoms (less the main groups' f functions), and diffuse functions on N, chalcogens and halogens. They were ranked by their free energy in ωB97M-V, the main method, less 8 kJ/mol for each bound water, which is our estimate of its gain from outer waters. The lowest was given outer waters, as were any close second and any likely form with one or two more bound waters, which may last only among outer ones. The lowest of those was then taken, by that method and the potential's vibrations, or by DFT's own where those were in doubt. It's used in every method. The model with no outer waters uses the form from which that cluster was begun, which needn't be its own lowest. Except under its clusters, a species is described below as it is with no outer waters.", "outer_waters": "The learned potential searched about 250 arrangements of the outer waters on that form, and B3LYP-D4 relaxed the whole of the likeliest cluster in which the solute keeps its protons and ligands. Its vibrations are from one-sided differences of DFT's forces, less the potential's estimate of their anharmonic error. A solute X has the chemical potential of X(H₂O)₁₂, less that of (H₂O)₁₂ at a twelfth of the liquid's concentration. One minimum so stands for the liquid's many arrangements. Bound waters may come off as it relaxes, which leaves more than 12 outer ones, and those further ones are subtracted at water's own chemical potential. The solute's conformation isn't searched again among the waters, so it may keep an inner hydrogen bond that they would really open. A free ligand, or an ion with only water's ligands, usually has the mean of two or three independent searches. Any CCSD(T) value with outer waters is ωB97M-V's, plus what CCSD(T) changes in the reaction without them, in which each proton is for this counted as H₃O⁺ less H₂O. There is none if a species has another form among the waters.", "free_energies": "All methods share the terms for nuclear motion: a rigid rotor with B3LYP-D4's unscaled harmonic vibrations, from differences of its forces, with Grimme's free-rotor entropy for modes under about 100 cm⁻¹. Small imaginary wavenumbers, which waters' nearly free turns often give, count as real. The terms include the spin's multiplicity and the symmetry number, which for a complex and its clusters is that of its donors on the nearest ideal polyhedron, halved if it's chiral and its ligand isn't. A linear complex has the whole molecule's, if that is larger. Other forms, conformers and orbital degeneracy aren't counted. Solutes are at 1 mol/L, and water is the pure liquid.", "energies": "Final energies are single points by PySCF, in the def2-TZVPD basis with density fitting, in SMD's continuum of water at 25 °C, with SMD18's radii for Br and I and at least 2 Å for each metal. Elements past Kr have def2's scalar-relativistic core potentials, and there is no other relativity, no spin–orbit coupling and no counterpoise correction. The second continuum is C-PCM, with 1.2 times the van der Waals radii (1.32 Å for H, and at least 2.4 Å for metals) and no surface tensions. The values in a vacuum are on the same structures. There most ions with two or more negative charges don't bind their last electrons, which only the basis holds in. Open shells are unrestricted. Several fillings of the centre's open shell were tried where its levels lie close.", "water": "With outer waters, a water molecule's chemical potential is the step from (H₂O)₁₂ to (H₂O)₁₃, by the means of about 16 searches of each. Without them, it's that of one molecule in the continuum, at 55.34 mol/L.", "protons": "With outer waters, the proton's chemical potential is calculated, as the step from (H₂O)₁₂ to H⁺(H₂O)₁₂. Without them it isn't calculated: its hydration free energy is −1112.5 kJ/mol, which Tissandier and colleagues derived from measurements (as given by Kelly, Cramer and Truhlar, J. Phys. Chem. B 111, 408).", "electrons": "The electron is at the standard hydrogen electrode, with H₂ gas at 1 bar calculated in the same method.", "properties": "Charges, spins and Wiberg's bond orders are of ωB97M-V's orbitals in SMD, in intrinsic atomic orbitals that are built on the free atoms' Hartree–Fock orbitals. The frontier levels are that calculation's too, where the lowest empty one is often a diffuse state, and the dipole is about the centre of mass.", "tests": "Of 464 species that were searched again with twice the starts, 13 came out over 14 kJ/mol lower with outer waters, which is 2.5 powers of ten in a constant, and 13 as much higher. The largest fall was 25 kJ/mol. Of 925 searches of outer waters on ions that had several, 1 ended over 25 kJ/mol above their middle one, or the lower of two. Such a stray is left out, but wouldn't be noticed in a complex with a ligand, which nearly always has only one. In 189 reactions with no outer waters, ωB97M-V/def2-QZVPPD was 2.9 kJ/mol from the main method on average (4.2% of their free energies' mean size). In 189 reactions with no outer waters, ωB97M-V by Psi4 was 0.9 kJ/mol from the main method on average (1.3% of their free energies' mean size).", "runs": "The runs below include those on rival forms, whose warnings needn't apply to the forms that are used."}, "results": [{"model": "with 12 outer waters", "equation": "[Cu(NO₃)₂(H₂O)₄] + e⁻ ⇌ [Cu(NO₃)₂(H₂O)₂]⁻ + 2 H₂O", "known_error": "Against 76 potentials that were measured, or follow from measured constants, ωB97M-V's values with 12 outer waters were 0.20 V off on average (34% of their mean size), with a mean error of +0.12. The other methods' average misses were: PBE0-D3(BJ) 0.19, r²SCAN-D4 0.31, CCSD(T) 0.08 (on 12). Between like-charged cases that differ only in the ion or the ligand, the 104 changes were off by 35% of their measured mean size, and 96% of the 83 of 0.2 V or more had the right sign. Within one oxidation state, the 46 changes were off by 14% of their measured mean size, and 100% of the 35 of 0.2 V or more had the right sign. The check of ωB97M-V, whose marks were 0.3 V, 50% and 85%, was passed. For the 5 with this case's charges, the mean error was +0.05, with a standard deviation of 0.33. For the 12 with this ion, the mean error was −0.09, with a standard deviation of 0.09. Too few have this ligand to give an error for those.", "scatter": "Independent searches of one solute's outer waters scatter by about 6 kJ/mol, which here is a standard deviation of about 0.08 in the value.", "standard potential against the hydrogen electrode, in V": {"ωB97M-V": 0.19, "PBE0-D3(BJ)": 0.21, "r²SCAN-D4": -0.01}, "agreement": "The 3 methods differ in sign, and span 0.22, or 116% of ωB97M-V's value. They share the structures and the model of the water, whose errors aren't in that spread."}, {"model": "with no outer waters", "equation": "[Cu(NO₃)₂(H₂O)₄] + e⁻ ⇌ [Cu(NO₃)₂(H₂O)₂]⁻ + 2 H₂O", "known_error": "Against 76 potentials that were measured, or follow from measured constants, ωB97M-V's values with no outer waters were 0.47 V off on average (83% of their mean size), with a mean error of +0.43. The other methods' average misses were: PBE0-D3(BJ) 0.36, r²SCAN-D4 0.27, LC-ωPBE-D3(BJ) 0.44, CCSD(T) 0.29 (on 12). Between like-charged cases that differ only in the ion or the ligand, the 104 changes were off by 29% of their measured mean size, and 99% of the 83 of 0.2 V or more had the right sign. Within one oxidation state, the 46 changes were off by 18% of their measured mean size, and 100% of the 35 of 0.2 V or more had the right sign. The check of ωB97M-V, whose marks were 0.3 V, 50% and 85%, was missed. For the 5 with this case's charges, the mean error was +0.32, with a standard deviation of 0.23. For the 12 with this ion, the mean error was +0.38, with a standard deviation of 0.18. Too few have this ligand to give an error for those.", "standard potential against the hydrogen electrode, in V": {"ωB97M-V": 0.6, "PBE0-D3(BJ)": 0.44, "r²SCAN-D4": 0.19, "LC-ωPBE-D3(BJ)": 0.68}, "agreement": "The 4 methods agree in sign, and span 0.49, or 82% of ωB97M-V's value. They share the structures and the model of the water, whose errors aren't in that spread.", "in_another_continuum": {"ωB97M-V in C-PCM": 0.67}}], "free_energy's_parts_kJ_per_mol, with H₂ as the reductant": {"ωB97M-V energy in a vacuum": 1288.5, "ωB97M-V SMD solvation": -145.8, "the protons' cited hydration": -1112.5, "B3LYP-D4 nuclear motion, with spin and symmetry": -87.9, "total with no outer waters": -57.8, "ωB97M-V change to the model with outer waters": 39.5, "total with 12 outer waters": -18.3}, "species": [{"species": "[Cu(NO₃)₂(H₂O)₄]", "spin": "doublet", "spins_tried": ["doublet"], "ωB97M-V_⟨S²⟩": 0.752, "coordination_number": 6, "shape": "octahedral", "opposite_each_other": ["H₂O and H₂O", "H₂O and H₂O", "O of NO₃ and O of NO₃"], "bonds_to_the_centre": [{"donor": "O of NO₃", "B3LYP-D4_lengths_Å": [2.055, 2.055], "ωB97M-V_bond_orders": [0.18, 0.18]}, {"donor": "H₂O", "B3LYP-D4_lengths_Å": [2.001, 2.001, 2.328, 2.329], "ωB97M-V_bond_orders": [0.19, 0.19, 0.07, 0.07]}], "ωB97M-V_charges_e": {"Cu": 1.45, "NO₃, on average": -0.82, "H₂O, on average": 0.05}, "ωB97M-V_spin_on_the_centre": 0.79, "most_positive_proton": {"on": "O", "ωB97M-V_charge_e": 0.436, "B3LYP-D4_bond_length_Å": 0.972}, "ωB97M-V_levels_eV": {"highest filled": -10.49, "lowest empty": -1.036}, "ωB97M-V_dipole_D": 0.02, "ωB97M-V_SMD_solvation_energy_kJ_per_mol": -130.2, "B3LYP-D4_zero_point_energy_kJ_per_mol": 340.9, "symmetry_number": 8, "searched": {"relaxations by the learned potential": 792, "constitutions ranked by DFT": 58, "forms that DFT began to relax": 13}, "other_forms": [{"form": "[Cu(NO₃)₂(H₂O)₃]", "spin": "doublet", "shape": "square pyramidal", "donors": {"O of NO₃": 2, "H₂O": 3}, "free_energy_above_it_with_no_outer_waters_kJ_per_mol": {"ωB97M-V": -7.1, "PBE0-D3(BJ)": -8.0, "r²SCAN-D4": -7.6, "LC-ωPBE-D3(BJ)": -13.4}}, {"form": "[Cu(NO₃)₂(H₂O)₂]", "spin": "doublet", "shape": "square planar", "donors": {"O of NO₃": 2, "H₂O": 2}, "free_energy_above_it_with_no_outer_waters_kJ_per_mol": {"ωB97M-V": -0.6, "PBE0-D3(BJ)": -2.7, "r²SCAN-D4": -0.4, "LC-ωPBE-D3(BJ)": -11.7}}], "B3LYP-D4_harmonic_wavenumbers_cm⁻¹": "24 29 41 47 49 68 69 74 98 98 116 131 135 156 175 181 204 209 221 238 277 331 332 337 354 368 406 410 423 660 673 729 735 757 762 824 824 835 849 1095 1098 1315 1320 1469 1469 1574 1574 1588 1588 3455 3459 3760 3761 3774 3775 3838 3838", "B3LYP-D4_atoms_Å": "Cu 0.000 0.000 0.000; O -1.015 -1.746 0.379; N -1.701 -2.035 1.420; O -1.620 -1.321 2.436; O -2.424 -3.029 1.382; O 1.013 1.747 -0.380; N 1.704 2.033 -1.418; O 2.427 3.028 -1.380; O 1.629 1.314 -2.432; O 1.954 -1.217 -0.349; O -1.953 1.220 0.348; O -0.511 -0.242 -1.919; O 0.512 0.242 1.919; H 1.789 -2.173 -0.372; H 2.328 -1.011 -1.221; H -1.785 2.175 0.369; H -2.328 1.018 1.220; H -0.506 -1.174 -2.197; H 0.223 0.201 -2.408; H -0.219 -0.205 2.408; H 0.504 1.173 2.197", "forms_compared_with_outer_waters": {"about": "Each is from its own search, and as DFT left it. Their free energies are by ωB97M-V and the learned potential's vibrations, and are unsure by about 10 kJ/mol. ", "forms": [{"form": "[Cu(NO₃)₂(H₂O)₄]", "spin": "doublet", "shape": "octahedral", "donors": {"O of NO₃": 2, "H₂O": 4}, "free_energy_kJ_per_mol": 0}, {"form": "[Cu(NO₃)₂(H₂O)₃]", "spin": "doublet", "shape": "square pyramidal", "donors": {"O of NO₃": 2, "H₂O": 3}, "free_energy_kJ_per_mol": 5}]}, "its_clusters_with_outer_waters": [{"hydrogen_bonds_given_to_the_outer_waters": 7, "hydrogen_bonds_taken_from_them": 6, "ωB97M-V_charge_on_them_e": 0.3, "B3LYP-D4_bonds_to_the_centre_Å": {"O of NO₃": [2.393, 2.435], "H₂O": [1.999, 2.004, 2.005, 2.018]}, "ωB97M-V_chemical_potential_less_that_with_no_outer_waters_kJ_per_mol": -17.4}], "the_first_cluster's_B3LYP-D4_atoms_Å": "Cu 0.000 0.000 0.000; O -0.900 -1.489 1.643; N -1.141 -1.287 2.852; O -0.468 -0.445 3.496; O -2.050 -1.927 3.419; O 0.883 1.727 -1.472; N 2.047 2.144 -1.266; O 2.231 3.248 -0.709; O 3.029 1.451 -1.613; O 1.672 -1.100 0.113; O -1.723 1.021 -0.093; O -0.539 -1.146 -1.547; O 0.651 1.120 1.548; H 2.045 -1.290 -0.783; H 2.414 -0.779 0.709; H -1.706 1.789 0.535; H -2.537 0.465 0.116; H -0.944 -2.014 -1.268; H -1.127 -0.755 -2.257; H 0.402 0.596 2.349; H 0.100 1.943 1.610; O -1.471 4.771 -2.597; H -1.850 3.859 -2.589; H -0.890 4.797 -3.372; O -1.133 3.131 1.433; H -1.557 3.552 2.194; H -0.788 3.859 0.837; O -3.528 -2.955 1.114; H -2.807 -3.226 0.500; H -3.063 -2.748 1.949; O -0.028 4.859 -0.252; H 0.767 4.312 -0.438; H -0.534 4.856 -1.101; O 3.607 -0.340 1.735; H 4.198 -1.081 1.934; H 4.176 0.333 1.281; O -1.438 -3.516 -0.664; H -1.555 -4.204 -1.337; H -0.596 -3.740 -0.186; O -2.569 2.248 -2.414; H -3.525 2.365 -2.302; H -2.256 1.862 -1.560; O -1.952 -0.162 -3.565; H -2.760 -0.668 -3.739; H -2.261 0.728 -3.269; O 0.919 -3.772 0.659; H 1.588 -4.315 0.215; H 1.222 -2.844 0.534; O -3.909 -0.356 0.367; H -3.800 -1.316 0.602; H -4.473 -0.346 -0.421; O 2.044 -1.717 -2.502; H 2.186 -2.665 -2.646; H 1.071 -1.615 -2.427; O 5.042 1.508 0.324; H 4.407 1.608 -0.419; H 5.063 2.378 0.751"}, {"species": "[Cu(NO₃)₂(H₂O)₂]⁻", "spin": "singlet", "coordination_number": 4, "shape": "tetrahedral", "bonds_to_the_centre": [{"donor": "O of NO₃", "B3LYP-D4_lengths_Å": [2.113, 2.114], "ωB97M-V_bond_orders": [0.12, 0.12]}, {"donor": "H₂O", "B3LYP-D4_lengths_Å": [2.145, 2.145], "ωB97M-V_bond_orders": [0.1, 0.1]}], "ωB97M-V_charges_e": {"Cu": 0.75, "NO₃, on average": -0.87, "H₂O, on average": 0.0}, "most_positive_proton": {"on": "O", "ωB97M-V_charge_e": 0.422, "B3LYP-D4_bond_length_Å": 0.97}, "ωB97M-V_levels_eV": {"highest filled": -8.365, "lowest empty": 0.667}, "ωB97M-V_dipole_D": 5.06, "ωB97M-V_SMD_solvation_energy_kJ_per_mol": -214.5, "B3LYP-D4_zero_point_energy_kJ_per_mol": 208.3, "symmetry_number": 2, "searched": {"relaxations by the learned potential": 792, "constitutions ranked by DFT": 22, "forms that DFT began to relax": 14}, "other_forms": [{"form": "[Cu(NO₃)₂(H₂O)]⁻", "spin": "singlet", "shape": "T-shaped", "donors": {"O of NO₃": 2, "H₂O": 1}, "free_energy_above_it_with_no_outer_waters_kJ_per_mol": {"ωB97M-V": -6.3, "PBE0-D3(BJ)": -6.4, "r²SCAN-D4": -3.8, "LC-ωPBE-D3(BJ)": -10.5}}, {"form": "[Cu(NO₃)₂]⁻", "spin": "singlet", "shape": "linear", "donors": {"O of NO₃": 2}, "free_energy_above_it_with_no_outer_waters_kJ_per_mol": {"ωB97M-V": -13.1, "PBE0-D3(BJ)": -13.1, "r²SCAN-D4": -8.6, "LC-ωPBE-D3(BJ)": -20.4}}], "B3LYP-D4_harmonic_wavenumbers_cm⁻¹": "8i 11 18 33 41 52 63 77 104 181 183 190 197 261 264 332 337 463 470 705 712 748 748 760 768 816 816 1099 1100 1329 1339 1419 1421 1578 1579 3496 3500 3806 3807", "B3LYP-D4_atoms_Å": "Cu 0.000 0.000 0.000; O 1.155 0.787 -1.587; N 2.031 1.697 -1.506; O 2.295 2.220 -0.399; O 2.622 2.062 -2.534; O 0.240 -2.084 0.259; N -0.666 -2.964 0.194; O -0.368 -4.155 0.370; O -1.851 -2.632 -0.045; O -2.120 0.089 -0.320; O 0.758 1.177 1.625; H -2.356 0.368 -1.219; H 1.429 1.647 1.080; H 1.263 0.653 2.266; H -2.247 -0.887 -0.304", "forms_compared_with_outer_waters": {"about": "Each is from its own search, and as DFT left it. Their free energies are by ωB97M-V and the learned potential's vibrations, and are unsure by about 10 kJ/mol. ", "forms": [{"form": "[Cu(NO₃)₂(H₂O)₂]⁻", "spin": "singlet", "shape": "tetrahedral", "donors": {"O of NO₃": 2, "H₂O": 2}, "free_energy_kJ_per_mol": 0}, {"form": "[Cu(NO₃)₂(H₂O)]⁻", "spin": "singlet", "shape": "trigonal planar", "donors": {"O of NO₃": 2, "H₂O": 1}, "free_energy_kJ_per_mol": 8}]}, "its_clusters_with_outer_waters": [{"hydrogen_bonds_given_to_the_outer_waters": 2, "hydrogen_bonds_taken_from_them": 9, "ωB97M-V_charge_on_them_e": -0.22, "B3LYP-D4_bonds_to_the_centre_Å": {"O of NO₃": [2.153, 2.313], "H₂O": [2.072, 2.073]}, "ωB97M-V_chemical_potential_less_that_with_no_outer_waters_kJ_per_mol": -3.0}], "the_first_cluster's_B3LYP-D4_atoms_Å": "Cu 0.000 0.000 0.000; O 1.530 0.375 -1.467; N 2.615 0.967 -1.198; O 3.017 1.026 -0.018; O 3.267 1.482 -2.123; O 0.475 -2.256 -0.196; N 0.258 -2.682 -1.368; O 1.200 -3.051 -2.084; O -0.920 -2.708 -1.793; O -1.982 -0.377 -0.474; O 0.511 1.460 1.378; H -2.220 0.377 -1.083; H 1.481 1.530 1.353; H 0.250 1.182 2.299; H -1.966 -1.193 -1.010; O -0.208 0.999 -3.636; H -0.513 0.106 -3.923; H 0.501 0.820 -2.987; O 2.805 -1.573 1.261; H 2.078 -1.924 0.707; H 2.872 -0.638 0.984; O -0.351 0.435 3.656; H -0.312 0.877 4.517; H 0.230 -0.375 3.720; O 5.706 2.755 -1.368; H 5.783 2.684 -0.405; H 4.860 2.306 -1.576; O -2.568 -0.709 2.295; H -2.448 -0.489 1.348; H -1.876 -0.202 2.771; O 1.104 -1.817 3.526; H 1.770 -1.682 2.814; H 0.386 -2.332 3.085; O -2.213 1.823 -1.973; H -1.497 1.584 -2.619; H -1.777 2.420 -1.316; O -4.383 2.989 -3.203; H -5.154 2.505 -2.873; H -3.611 2.565 -2.754; O -0.995 -3.014 2.134; H -1.632 -2.267 2.226; H -0.594 -2.864 1.255; O 3.928 -2.319 -1.397; H 3.012 -2.558 -1.635; H 3.855 -2.078 -0.456; O -0.923 3.376 -0.081; H -1.531 3.851 0.505; H -0.426 2.764 0.508; O -1.155 -1.505 -4.352; H -0.583 -1.957 -4.990; H -1.073 -2.030 -3.529"}], "run_times": ["a search by a learned potential (OrbMol-v2, with a cheap continuum), with single points by B3LYP-D4 in C-PCM water in PySCF, 2 runs (15 to 21 atoms): 173 to 294 s each on 16 vCPUs (AMD EPYC, Intel Xeon).", "relaxation of the likeliest forms by B3LYP-D4 in C-PCM water, in PySCF, 2 runs (21 atoms): 684 to 1,164 s each on 16 vCPUs (AMD EPYC).", "a search by a learned potential (OrbMol-v2, with a cheap continuum), with single points and forces by B3LYP-D4 in C-PCM water in PySCF, 4 runs (15 to 21 atoms): 203 to 601 s each on 16 vCPUs (AMD EPYC).", "relaxation of the likeliest forms by B3LYP-D4 in C-PCM water, in PySCF, 4 runs (12 to 18 atoms): 78 to 741 s each on 8 vCPUs (AMD EPYC, Intel Xeon).", "a search by a learned potential (OrbMol-v2, with a cheap continuum), with single points by B3LYP-D4 in C-PCM water in PySCF (3 atoms): 18 s on 8 vCPUs (AMD EPYC).", "relaxation of the likeliest forms by B3LYP-D4 in C-PCM water, in PySCF (3 atoms): 17 s on 4 vCPUs (AMD EPYC).", "vibrations by B3LYP-D4 in C-PCM water, in PySCF, 3 runs (2 to 9 atoms): 5 to 214 s each on 4 vCPUs (AMD EPYC).", "def2-TZVPD single points in PySCF, in four functionals in SMD water, and in ωB97M-V also in C-PCM and a vacuum, 13 runs (2 to 21 atoms): 5 to 1,379 s each on 4 vCPUs (AMD EPYC, Intel Xeon).", "vibrations by B3LYP-D4 in C-PCM water, in PySCF, 5 runs (12 to 21 atoms): 148 to 754 s each on 16 vCPUs (AMD EPYC, Intel Xeon).", "a search of outer waters by a learned potential (OrbMol-v2, with a cheap continuum), 4 runs (45 to 57 atoms): 981 to 1,249 s each on 32 vCPUs (AMD EPYC).", "relaxation with outer waters by B3LYP-D4 in C-PCM water, in PySCF, 2 runs (54 to 57 atoms): 1,038 to 2,299 s each on 32 vCPUs (AMD EPYC).", "def2-TZVPD single points in PySCF, in three functionals in SMD water, 3 runs (51 to 57 atoms): 928 to 1,379 s each on 32 vCPUs (AMD EPYC).", "vibrations with outer waters by B3LYP-D4 in C-PCM water, in PySCF, 7 runs (51 to 57 atoms): 1,820 to 2,582 s each on 32 vCPUs (AMD EPYC, Intel Xeon).", "relaxation with outer waters by B3LYP-D4 in C-PCM water, in PySCF, 2 runs (45 to 51 atoms): 920 to 1,062 s each on 16 vCPUs (AMD EPYC).", "def2-TZVPD single points in PySCF, in three functionals in SMD water (45 atoms): 1,449 s on 16 vCPUs (Intel Xeon).", "relaxation by B3LYP-D4 in C-PCM water, in PySCF (2 atoms): 17 s on 4 vCPUs (AMD EPYC)."]}